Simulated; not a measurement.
{"formula": "VRh4Zn2Sn", "space_group": "P4/mmm", "property": "magnetic moments under pressure", "method": {"name": "r²SCAN, from cells of slightly less and more volume with the shape and atoms relaxed, at 0 K", "program": "dft", "known_error": "In our tests of r²SCAN on three strongly magnetic metals, the net moment's fall with pressure was within 12% of the measured one in two of them, but three times too small in YFe₂, and in 29 crystals whose d ln m/d ln V was 1 or more, another meta-GGA found no magnetic order in half, and typically differed by a factor of two in the rest."}, "notes": ["The values leave out spin–orbit coupling.", "The remaining notes are on the crystal's structure and ground state.", "r²SCAN can give a metal moments that are too large, or that the real one lacks, and can choose the wrong order."], "structure": {"cell": {"a": 4.312, "c": 6.12}, "sites": [["V", "1a", 0, 0, 0], ["Rh", "4i", 0, 0.5, 0.2431], ["Zn", "1b", 0, 0, 0.5], ["Zn", "1c", 0.5, 0.5, 0], ["Sn", "1d", 0.5, 0.5, 0.5]], "relaxed_in": "r²SCAN", "starting_structure": "a calculated one from the Open Quantum Materials Database"}, "values": {"log_moment_slope_with_log_volume": 1.74, "hydrostatic_bulk_modulus_GPa": 199}, "ground_state": {"method": "r²SCAN", "program": "dft", "energy_above_hull_meV_per_atom": 28, "magnetic_order": "antiferromagnetic"}, "notes_on_the_results": {"notes": ["With 2% less and more volume (steps of 0.02 in ln V), and the shape and atoms relaxed, in the same magnetic order, the pressure changes by +4.19 and −3.79 GPa, which is a bulk modulus of 199 GPa. Each 1% of volume changes a by 0.35% and c by 0.30%.", "The integral of the spin density's size, which is 0.21 μB per atom, changes by −3.47% when squeezed and by +3.49% when stretched, so d ln m/d ln V is 1.74."]}, "run_times": {"this_property": ["r²SCAN relaxation in a fixed cell, 7 runs (16 atoms, 392 k-points, spin-polarised): from 19 s (1 step) to 53 s (3 steps) on 16 vCPUs, summing to 4.2 min."]}}